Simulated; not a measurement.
{"formula": "VCrSi4", "space_group": "P2", "property": "magnetic moments under pressure", "method": {"name": "r²SCAN, from cells of slightly less and more volume with the shape and atoms relaxed, at 0 K", "program": "dft", "known_error": "In our tests of r²SCAN on three strongly magnetic metals, the net moment's fall with pressure was within 12% of the measured one in two of them, but three times too small in YFe₂, and in 29 crystals whose d ln m/d ln V was 1 or more, another meta-GGA found no magnetic order in half, and typically differed by a factor of two in the rest."}, "notes": ["The remaining notes are on the crystal's structure and ground state.", "r²SCAN puts the magnetic metals Cr, Fe and Co too low in energy beside many of their compounds, so one that has been made can seem unstable, most of all where that element is among its competing phases.", "r²SCAN can give a metal moments that are too large, or that the real one lacks, and can choose the wrong order."], "caution": "Some of these results are doubtful; see the notes after them.", "values": {"log_moment_slope_with_log_volume": 2.22, "hydrostatic_bulk_modulus_GPa": 194}, "structure": {"cell": {"a": 4.452, "b": 12.629, "c": 4.461, "beta": 119.8}, "sites": [["V", "1a", 0, 0, 0], ["V", "1a", 0, 0.4972, 0], ["V", "1c", 0.5, 0.667, 0], ["Cr", "1b", 0, 0.3301, 0.5], ["Cr", "1b", 0, 0.8337, 0.5], ["Cr", "1c", 0.5, 0.1673, 0], ["Si", "2e", 0.1715, 0.1663, 0.3367], ["Si", "2e", 0.1718, 0.6662, 0.3365], ["Si", "2e", 0.3348, 0.498, 0.6628], ["Si", "2e", 0.336, 0.8332, 0.1729], ["Si", "2e", 0.336, 1, 0.6655], ["Si", "2e", 0.3372, 0.3316, 0.1712]], "relaxed_in": "r²SCAN", "starting_structure": "a calculated one from the Materials Project"}, "ground_state": {"method": "r²SCAN", "program": "dft", "energy_above_hull_meV_per_atom": 23, "magnetic_order": "ferromagnetic"}, "notes_on_the_results": {"notes": ["With 2% less and more volume (steps of 0.02 in ln V), and the shape and atoms relaxed, in the same magnetic order, the pressure changes by +4.05 and −3.70 GPa, which is a bulk modulus of 194 GPa. Each 1% of volume changes a by 0.35%, b by 0.29% and c by 0.36%, and the angles too.", "The integral of the spin density's size, which is 0.22 μB per atom, changes by −4.67% when squeezed and by +4.23% when stretched, so d ln m/d ln V is 2.22. The net moment changes by −0.024 and +0.016 μB per formula unit.", "Its elastic constants didn't settle whether the structure is mechanically stable, and these results are for it with its symmetry kept."]}, "run_times": {"this_property": ["r²SCAN relaxation in a fixed cell, 7 runs (18 atoms, 462 k-points, spin-polarised): from 90 s (1 step) to 4.6 min (4 steps) on 16 vCPUs (Intel Xeon), summing to 19 min."]}}